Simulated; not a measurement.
{"formula": "Rb2Au2TeSe", "space_group": "Amm2", "property": "relaxed structure and formation energy", "method": {"name": "r²SCAN+rVV10", "program": "our DFT code"}, "notes": ["A learned potential took the relaxation's first steps, and DFT finished it. No distortion of lower symmetry was looked for, except any that an order of spins or orbitals brings, so the crystal may be unstable against one.", "The values with spin–orbit coupling rest on a further run, with no atom moved. All the others leave it out. In our tests on six compounds, our DFT code and VASP differed by 0.01 eV per atom on average in the coupling's effect on the formation energy.", "The hull is built from a list of measured and predicted phases of these elements, in the same method. Most of those were relaxed by a learned potential and then loosely by DFT, which in a few left the potential's cell as it was.", "In our tests the cohesive energies of 22 transition metals missed by 0.4 eV per atom on average, and a compound carries its elements' errors in proportion.", "A label such as Rb1 counts that element's sites, in the structure's order.", "The formation energy is relative to bcc Rb, fcc Au, trigonal Te and trigonal Se.", "Our list of phases has no other structure of this formula, so none was compared.", "The gap in r²SCAN+rVV10 is typically 20 to 30% too narrow, by our tests.", "With spin–orbit coupling a gap in r²SCAN+rVV10 is usually too narrow, so it needn't be nearer the real one than the gap without."], "structure": {"cell": {"a": 6.949, "b": 6.947, "c": 8.465}, "sites": [["Rb", "2a", 0, 0, 0], ["Rb", "2b", 0.5, 0, 0.2763], ["Au", "4c", 0.2643, 0, 0.6484], ["Te", "2a", 0, 0, 0.4333], ["Se", "2b", 0.5, 0, 0.8622]], "relaxed_in": "r²SCAN+rVV10", "before_relaxation": {"source": "a calculated one from the Open Quantum Materials Database", "space_group": "Amm2", "cell": {"a": 7.134, "b": 6.961, "c": 8.489}, "sites": [["Rb", "2a", 0, 0, 0], ["Rb", "2b", 0.5, 0, 0.2739], ["Au", "4c", 0.263, 0, 0.6461], ["Te", "2a", 0, 0, 0.4327], ["Se", "2b", 0.5, 0, 0.8568]]}}, "values": {"formation_energy_eV_per_atom": -0.756, "energy_above_hull_meV_per_atom": 22, "cohesive_energy_eV_per_atom": 3.17, "band_gap_eV": 2.01, "gap_is_direct": false, "least_direct_gap_eV": 2.31, "density_g_per_cm3": 6.27, "volume_Å3_per_atom": 34.05, "magnetic_order": "none", "formation_energy_with_spin_orbit_eV_per_atom": -0.737, "band_gap_with_spin_orbit_eV": 1.89, "least_direct_gap_with_spin_orbit_eV": 2.2, "dimensions_of_bonding": 3, "is_polar": true, "nearest_neighbours_Å": {"Au–Se": 2.44, "Au–Te": 2.59, "Rb–Au": 3.5, "Rb–Se": 3.51}, "neighbours": {"Rb1": "6 Au (2 at 3.50 and 4 at 4.13 Å), 3 Te (2 at 3.52 and 1 at 3.67 Å), 2 Se at 3.66 Å and 2 Rb at 4.19 Å", "Rb2": "3 Se (1 at 3.51 and 2 at 3.55 Å), 6 Au (2 at 3.55 and 4 at 3.99 Å), 2 Te at 3.72 Å and 2 Rb at 4.19 Å", "Au": "1 Se at 2.44 Å, 1 Te at 2.59 Å (Se–Au–Te 177°), 2 Au at 3.28 and 3.67 Å and 6 Rb (2 at 3.50 to 3.55 and 4 at 3.99 to 4.13 Å)", "Te": "2 Au at 2.59 Å (90° apart) and 5 Rb (2 at 3.52, 1 at 3.67 and 2 at 3.72 Å) [distorted TeAu₂Rb₅ pentagonal bipyramid]", "Se": "2 Au at 2.44 Å (84° apart) and 5 Rb (1 at 3.51, 2 at 3.55 and 2 at 3.66 Å) [distorted SeAu₂Rb₅ pentagonal bipyramid]"}, "lowest_mixture_of_other_formulas": [{"formula": "RbAuSe", "space_group": "Cmcm", "share_of_atoms": 0.5, "formation_energy_eV_per_atom": -0.816, "structure_is_from": "the Materials Project"}, {"formula": "RbAuTe", "space_group": "Pmma", "share_of_atoms": 0.5, "formation_energy_eV_per_atom": -0.741, "structure_is_from": "the Materials Project"}], "energy_above_that_mixture_meV_per_atom": 22}, "notes_on_the_results": {"notes": ["No moments survive from a start with parallel spins.", "The band gap is indirect, from the zone-boundary point k = (0, 0, 1) to a point near k = (0, 0, 0.1). The least direct gap lies at a point near k = (0, 0, 0.13). Here k is in the reciprocal axes of the conventional cell."], "on_the_method": {"known_error": "On compounds with a large volume per atom in our tests, it missed measured formation enthalpies by 0.06 eV per atom and volumes by 1.7% on average. Its competing phases and elements may have used any of our builds. Put on one zero, their energies agreed within 0.13 meV per atom in nine of ten, but about one magnetic run in fifty ended in another state."}}, "run_times": {"relaxation_and_ground_state": ["The learned potential PET-MAD, first guess at the structure, which DFT may not use (6 atoms): 9 s on 4 vCPUs (AMD EPYC).", "Our DFT code, r²SCAN+rVV10 single point, 3 runs (6 atoms): from 7 s (32 k-points) to 20 s (48 k-points, spin-polarised) on 4 vCPUs (Intel Xeon), summing to 45 s.", "Our DFT code, r²SCAN+rVV10 relaxation, 2 runs (6 atoms): 15 s (60 k-points, 2 steps) and 28 s (48 k-points, 7 steps) on 4 vCPUs (Intel Xeon).", "Our DFT code, r²SCAN+rVV10 single point with band energies, 3 runs (6 atoms, 60 k-points): from 15 s (bands at 17 k-points) to 29 s (bands at 79 k-points) on 4 vCPUs (Intel Xeon), summing to 64 s.", "Our DFT code, r²SCAN+rVV10+SOC single point with band energies, 2 runs (6 atoms, 32 k-points): 11 s (with a search for the band edges over many further k-points) and 15 s (bands at 13 k-points) on 16 vCPUs (Intel Xeon).", "Together these used 18 vCPU-minutes."]}}